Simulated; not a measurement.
{"formula": "Pd4Pt", "space_group": "I4/m", "property": "electric field gradients and quadrupole couplings", "method": {"name": "r²SCAN", "program": "our DFT code", "known_error": "These runs use our DFT code's usual PAW data, as the ground state did."}, "notes": ["The gradients are for atoms at rest. Vzz is the tensor's principal value of largest size. A coupling is the size of eQVzz/h, for the isotope's tabulated quadrupole moment Q (Stone, IAEA, INDC(NDS)-0833, 2021).", "Spin–orbit coupling is left out, which can move the gradients at and beside Pt. In our tests it moved some heavy elements' by next to nothing, and Bi's in Bi₂Se₃ by over half.", "We haven't compared a gradient at Pt with measurement, so the known error doesn't cover it.", "The gradients are those of the magnetic state, whose order, uneven filling of the orbitals or slight distortion can give a site a gradient or an asymmetry that the structure's symmetry forbids. Where it makes a site's atoms differ, the largest is given. An NQR line leaves out the hyperfine field of that order, which would split it.", "The remaining notes are on the crystal's structure and ground state.", "The magnetic orders were compared without spin–orbit coupling, which is strong on Pt, and can change which is lowest.", "r²SCAN can give a metal moments that are too large, or that the real one lacks, and can choose the wrong order."], "caution": "Some of these results are doubtful; see the notes after them.", "structure": {"cell": {"a": 6.19, "c": 3.92}, "sites": [["Pd", "8h", 0.2009, 0.3997, 0], ["Pt", "2a", 0, 0, 0]], "relaxed_in": "r²SCAN", "starting_structure": "a calculated one from the Alexandria database"}, "values": {"sites": {"Pd": {"Vzz_1e21_V_per_m2": 0.82, "asymmetry": 0.54, "isotope": "105Pd", "quadrupole_coupling_size_MHz": 13.0, "highest_NQR_line_MHz": 3.71}, "Pt": {"Vzz_1e21_V_per_m2": 0.06, "asymmetry": 0.0, "Vzz_axis": "along c"}}}, "ground_state": {"method": "r²SCAN", "program": "our DFT code", "energy_above_hull_meV_per_atom": 4, "magnetic_order": "ferromagnetic"}, "notes_on_the_results": {"notes": ["At Pt, a coarser mesh of k-points changes the gradient by 63%.", "By Löwdin's projections in our DFT code, Pt's d orbitals hold 8.95 electrons, and dxy + dx²−y² − (dxz + dyz)/2 − dz² is 0.00, with z along the axis of Vzz. These counts move charge from anions to cations, so they compare only between sites with like neighbours, and to about 0.03 electron. A positive imbalance makes Vzz more positive, but uneven p orbitals, which aren't counted, often outweigh it.", "The gradient at Pd and Pt is what is left of large parts that cancel. In our repeats of gradients over 0.3 × 10²¹ V/m² that passed our other checks, our DFT code's and VASP's sizes differed by over a quarter at 3 of 36 sites of Pd.", "At Pd, a coarser mesh of k-points may change the gradient by up to a quarter, or by 0.04 × 10²¹ V/m² where it is small.", "The remaining notes are on the crystal's structure and ground state.", "Learned potentials relaxed some other structures of this formula and put them higher, and DFT didn't calculate them, so one may still be lower.", "Spin–orbit coupling takes the ground state's density of states at the Fermi level from 1.29 to 1.59 per eV per atom. So large a change may come from a sharp peak, and is then unreliable."]}, "run_times": {"this_property": ["Our DFT code, r²SCAN single point with electric field gradients (5 atoms, 5,324 k-points, spin-polarised): 41 s on 16 vCPUs (Intel Xeon).", "Our DFT code, r²SCAN single point with electric field gradients on a coarser k-mesh as a check (5 atoms, 2,592 k-points, spin-polarised): 74 s on 4 vCPUs (Intel Xeon).", "Our DFT code, r²SCAN single point (5 atoms, 1,215 k-points, spin-polarised): 55 s on 4 vCPUs (AMD EPYC).", "Together these used 20 vCPU-minutes."]}}